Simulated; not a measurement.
{"formula": "BaCoTe2O8", "space_group": "C2/m", "property": "effective masses", "method": {"name": "r²SCAN+U without spin–orbit coupling or phonons, as the bare bands' conductivity masses, averaged over each edge's carriers at 300 K", "program": "The DFT code and BoltzTraP2 26.3.1"}, "notes": ["A carrier's mass is the harmonic mean over directions.", "The distance to the next band is the least at one k-point, among the states within 0.1 eV of the edge.", "The masses are averaged over magnetic domains.", "The moments are held in their order, which a real crystal may have lost at 300 K. Another order, even of nearly the same energy, can halve or double a heavy mass.", "Values are capped at 50 mₑ. A heavier mass is only rough, and the interpolation's noise can make it far too light.", "These masses can depend strongly on the U, and with the same U two codes differed by a quarter in one of our tests. Real carriers in such a crystal may hop as small polarons, which are left out.", "The remaining notes are on the crystal's structure and ground state.", "In our tests on oxides, the gap in r²SCAN with a U missed measured ones by 0.5 eV on average, and was about as often too wide as too narrow.", "r²SCAN+U can choose the wrong magnetic order, or give one to a crystal that really has none."], "caution": "Some of these results are doubtful; see the notes after them.", "values": {"electron_mass_mₑ": 0.55, "electron_masses_by_direction_mₑ": {"along b": 0.5, "at 14° from the normal to the ab plane": 0.57, "at 14° from a": 0.58}, "electron_density_of_states_mass_mₑ": 0.53, "effective_density_of_conduction_states_at_300_K_per_cm3": 9.8e+18, "distance_to_the_next_conduction_band_of_its_spin_eV": 1.19, "hole_mass_mₑ": 31, "hole_masses_by_direction_mₑ": {"at 8° from the normal to the bc plane": 18, "along b": 43, "at 8° from c": "over 50"}, "hole_density_of_states_mass_mₑ": 19, "effective_density_of_valence_states_at_300_K_per_cm3": 2.1e+21, "distance_to_the_next_valence_band_of_its_spin_eV": 0.12}, "structure": {"cell": {"a": 8.49, "b": 5.839, "c": 7.936, "beta": 95.4}, "sites": [["Ba", "2a", 0, 0, 0], ["Co", "2c", 0, 0, 0.5], ["Te", "4i", 0.3774, 0, 0.7032], ["O", "4i", 0.236, 0, 0.5169], ["O", "4i", 0.3061, 0, 0.9127], ["O", "8j", -0.0013, 0.2431, 0.2989]], "relaxed_in": "r²SCAN+U (U = 2.3 eV on Co)", "starting_structure": "a calculated one from the Alexandria database"}, "ground_state": {"method": "r²SCAN+U", "program": "dft", "energy_above_hull_meV_per_atom": 159, "magnetic_order": "antiferromagnetic"}, "notes_on_the_results": {"notes": ["Holes: 17.5 mₑ at 8° from the normal to the bc plane, 42.6 along b and 67 at 8° from c, with a harmonic mean of 31.4. Their density-of-states mass, with all bands and valleys, is 19.4 mₑ. At the edge's own wavevector, the next band of its spin lies 0.19 eV lower. Among the states within 0.1 eV of the edge, that vertical distance falls to about 0.12 eV.", "The magnetic cell is twice as large as the crystal's primitive cell. That folds the bands, so the next band can be the same one, brought from another wavevector."], "on_the_method": {"known_error": "We have no test on magnets or on bands as narrow as its holes', whose masses depend strongly on the functional and the U, and whose real carriers often hop as small polarons."}}, "run_times": {"this_property": ["r²SCAN+U single point with band energies, 6 runs (24 atoms, 120 k-points, spin-polarised): from 31 s (bands at 1 k-point) to 1.9 min (bands at 320 k-points) on 16 vCPUs (AMD EPYC), summing to 7.3 min.", "BoltzTraP2, band interpolation and Boltzmann transport (24 atoms, 8 bands, 461 irreducible k-points): 7 s on 4 vCPUs (AMD EPYC).", "Together these used 2.0 vCPU-hours."]}}